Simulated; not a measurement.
{"formula": "Ag6TaVSe8", "space_group": "P-4m2", "property": "electronic permittivity and Born charges", "method": {"name": "HSE06 perturbation theory, with the ions held, on the structure from r²SCAN+rVV10", "program": "dft", "known_error": "In our tests of HSE06 on 19 crystals without moments, the electronic permittivity was typically 2% from the measured one, and at worst 35% too low."}, "notes": ["The indices and the reflectance, at normal incidence, hold well below the gap and above the vibrations, and the polarisability is by Clausius and Mossotti's relation. A single permittivity is a mean over directions, and the single index and the reflectance follow from the mean electronic permittivity. The principal indices are listed lowest first, and the birefringence is their spread.", "Tensors have x along a and y in the plane of a and b, and a Born tensor is that of the atom at its site's listed position, with a row for each direction of the field. An element's sites are numbered in the structure's order.", "The structure's stability wasn't tested in HSE06.", "The values leave out spin–orbit coupling.", "The remaining notes are on the crystal's structure and ground state.", "r²SCAN+rVV10 puts Cu's and Ag's filled d levels too high, so such a compound's gap is typically 0.6 to 1.1 eV too narrow, and can close."], "caution": "Some of these results are doubtful; see the notes after them.", "values": {"electronic_permittivity": 5.18, "refractive_index": 2.28, "principal_refractive_indices": [2.275, 2.275, 2.276], "birefringence": 0.002, "reflectance_below_the_gap": 0.152, "electronic_polarisability_Å3_per_formula_unit": 63.6, "electronic_permittivity_tensor": [[5.17, 0, 0], [0, 5.17, 0], [0, 0, 5.18]], "born_charges_e": [{"site": "Ag1", "mean": 0.32, "tensor": [[0.3, 0, 0], [0, 0.3, 0], [0, 0, 0.37]]}, {"site": "Ag2", "mean": 0.45, "tensor": [[0.44, 0, 0], [0, 0.44, 0], [0, 0, 0.48]]}, {"site": "Ag3", "mean": 0.38, "tensor": [[0.39, 0.03, 0.08], [0.03, 0.39, -0.08], [0.07, -0.07, 0.36]]}, {"site": "Ta", "mean": 2.0, "tensor": [[2.01, 0, 0], [0, 2.01, 0], [0, 0, 1.96]]}, {"site": "V", "mean": 1.62, "tensor": [[1.6, 0, 0], [0, 1.6, 0], [0, 0, 1.66]]}, {"site": "Se1", "mean": -0.66, "tensor": [[-1.23, 0, 0.82], [0, -0.06, 0], [0.86, 0, -0.68]]}, {"site": "Se2", "mean": -0.82, "tensor": [[-1.31, 0, -0.68], [0, -0.36, 0], [-0.65, 0, -0.81]]}]}, "structure": {"cell": {"a": 8.651, "c": 6.121}, "sites": [["Ag", "1a", 0, 0, 0], ["Ag", "1b", 0.5, 0.5, 0], ["Ag", "4i", 0.2489, 0.2489, 0.5], ["Ta", "1c", 0.5, 0.5, 0.5], ["V", "1d", 0, 0, 0.5], ["Se", "4j", 0.2249, 0, 0.2743], ["Se", "4k", 0.2661, 0.5, 0.2669]], "relaxed_in": "r²SCAN+rVV10", "starting_structure": "a guess, made by putting other elements into another crystal's structure, and relaxing or resizing it with learned potentials"}, "ground_state": {"method": "r²SCAN+rVV10", "program": "dft", "energy_above_hull_meV_per_atom": 44, "magnetic_order": "none"}, "notes_on_the_results": {"notes": ["Where the gap without exact exchange is narrow or closed, as it is here, HSE06's electronic permittivity can be far off."]}, "run_times": {"this_property": ["HSE06 single point (16 atoms, 16 k-points): 34 s on 16 vCPUs (AMD EPYC).", "HSE06 DFPT permittivity and Born charges with their ground state (16 atoms, 16 k-points, further k-points of its own for the field's response): 3.9 min on 32 vCPUs (Intel Xeon).", "Together these used 2.2 vCPU-hours."]}}